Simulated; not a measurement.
{"formula": "C", "crystal": "diamond", "space_group": "Fd-3m", "property": "how much a point defect lowers the lattice thermal conductivity", "of": {"defect": "Cl on C's site", "site": "8a (0.125, 0.125, 0.125)", "charge": 1, "unpaired_electrons": 0, "guest's_distance_from_that_site_in_r²SCAN_Å": 0.33, "masses_amu": {"Cl": 35.4, "C": 12.0}, "1e20_per_cm3_as_percent_of_the_atoms": 0.056}, "series": ["Defects on C's site in diamond, at a charge of +1, as scatterers of heat", "Cl on C's site in diamond, at each charge, as a scatterer of heat", "Cl on C's site in different crystals, at a charge of +1, as a scatterer of heat"], "method": {"programs": "VASP 6.6.1 for the forces, phono3py 4.13 for three-phonon scattering and the Boltzmann equation, FourPhonon 1.3 for four-phonon scattering, and our own scripts for the sum over the three lowest branches, isotope scattering (by Tamura's formula), relaxations, force constants and T-matrix", "steps": ["The defect's spin and starting structure were taken from a separate search of ours in VASP, among several structures. By that search's energies in r²SCAN, set against HSE06's band edges, this is its stable charge for Fermi levels from 1.49 to 2.36 eV above the valence-band top, in a gap of 5.3 eV.", "It was relaxed in r²SCAN in supercells of 64 and 216 sites, and from r²SCAN's structure in HSE06 and in PBEsol in 64, each at that method's own lattice constants, in a uniform background charge. Since one k-point can distort a defect in the small supercell, r²SCAN relaxed it there with 4 symmetric ones, and the force that one alone then leaves was taken out of the other two methods' relaxations. Its distances and stretching constants are given for the large supercell in r²SCAN, and for the small one in the other two.", "In each of those, force constants were calculated for the guest and its first neighbours, and for any far-moved or spin-bearing atoms and their neighbours, by moves of ±0.02 Å, with symmetry used for equivalent atoms. In r²SCAN's small supercell that was done for the nearest 17 atoms, out to about the second neighbours, and every method takes the outer ones' part from there. HSE06 and PBEsol take the change from the small supercell to the large one from r²SCAN. Further out, to about 7 Å, the change in the force constants comes from the defect's strain and the pure crystal's third-order constants.", "Each phonon's rate of scattering is the T-matrix's, which holds to all orders for one defect in an endless crystal (after Mingo and others, 2010). It's averaged over the defect's orientations, multiplied by the concentration, and added to the phonon's other rates. A rate that is given for a frequency is a weighted mean over the phonons within about 12% of it, each scaled to it as the fourth power (or within about 20% and as the square, for the pure crystal's). So near a sharp resonance it can be far from the rate at that very frequency. Mass and bonds interfere, so their separate parts don't add up to the whole. A resonance here is a frequency at which one scattering channel's phase shift rises through an odd multiple of π/2, where that channel scatters as strongly as it can. It may be sharp or very broad, and is counted only if the shift goes on by at least 0.1π before it falls back. The shifts are found with the crystal's spectrum smoothed over about 0.2% of its highest frequency, so a resonance that needs a sharper feature of that spectrum, such as a flat band's edge, isn't counted. In 200 tests on coarser grids of frequencies and wavevectors, 96% gave the same result within 3%. In the others the lowest resonance moved by up to 60%, or was found on only one grid.", "The pure crystal was relaxed in each method, at 0 K and with no thermal expansion. HSE06's was relaxed in r²SCAN with the hybrid's change in the forces and stress added, as found in a supercell of 64 atoms.", "Its harmonic force constants come from moving each atom by ±0.02 Å, in r²SCAN in a supercell of 216 atoms. HSE06's and PBEsol's are those, plus the method's own difference from r²SCAN in 64 atoms. Each supercell has one k-point, away from Γ, and a cutoff of 420 eV.", "Its third- and fourth-order constants were fitted to the forces in small, randomly shaken supercells, in r²SCAN and in PBEsol. HSE06 has no fit of its own. It takes r²SCAN's, with the third order multiplied by 1.06, the ratio of the two methods' cubic forces in one shaken supercell.", "The conductivity is the lattice's alone, with three-phonon, four-phonon and natural isotope scattering, and is a mean over directions unless one is named. Relaxation times were summed over a mesh of 29,791 wavevectors, except in the three lowest branches, which our own script summed over 6,000 distinct ones that crowd towards Γ. There the three- and four-phonon rates are interpolated, with the three-phonon ones near Γ calculated on meshes two and four times as fine. For longer waves than were calculated, both are taken to fall as the square of the frequency. What the full solution of the Boltzmann equation adds to the relaxation times' result was taken from a mesh of 9,261 wavevectors, and the tunnelling between branches was added."], "known_error": "This method missed our pass mark against measurements at 300 K. For 11 impurities that give few free carriers, r²SCAN's added thermal resistivity is typically off by a factor of 1.6, either way, where the mark was 1.5. The worst three are off by 2.5 to 3, and the conductivity itself typically by 22%. Of 21 pairs of their samples that differ clearly, 15 are in the right order. A twelfth impurity gave no result. It's much worse for dopants that give free carriers. For five in Si, 3C-SiC and GaN, the measured added resistivity is typically four times r²SCAN's, and can be far more, probably because the carriers' own scattering is left out. So these values aren't those of a crystal with that many free carriers. The change in the force constants is cut off beyond the nearest atoms, in every method alike. Against r²SCAN's own forces for a frozen sound wave, on ten dopants, that put the bonds' part of the scattering off by about 10% in the middle of the acoustic band, and by a typical factor of 1.5 (2.7 at worst) at the lowest frequencies tested, either way. Against published calculations of 12 defects, r²SCAN's added resistivity is within 40% for nine. For three shallow dopants it's about two to four times smaller than theirs, which we haven't explained."}, "results": {"r²SCAN": {"mean_conductivity_at_300_K_without_free_carriers_W_per_m_K": {"pure": 2250, "1e17 per cm³": 2220, "1e18 per cm³": 2020, "1e19 per cm³": 1240, "1e20 per cm³": 447, "1e21 per cm³": 145}, "defects_per_cm3_that_lower_it_by": {"a tenth": 9.4e+17, "half": 1.3e+19}, "with_1e20_defects_per_cm3": {"fall_at_300_K_percent": 80, "added_thermal_resistivity_at_300_K_m_K_per_kW": 1.8, "conductivity_at_300_K_with_part_of_the_scattering_W_per_m_K": {"the change of mass alone": 804, "the change of the bonds alone": 513}, "other_conductivities_W_per_m_K": {"at 200 K": {"pure": 4770, "with_defects": 809}, "at 400 K": {"pure": 1540, "with_defects": 375}, "at 600 K": {"pure": 964, "with_defects": 332}, "with boundaries that limit free paths to 20 nm, at 300 K": {"pure": 77.9, "with_defects": 56.2}, "with boundaries that limit free paths to 100 nm, at 300 K": {"pure": 314, "with_defects": 129}, "with boundaries that limit free paths to 1000 nm, at 300 K": {"pure": 1220, "with_defects": 228}}, "below_which_half_of_the_heat_is_carried_by_relaxation_times_at_300_K": {"frequency_THz": {"pure": 14}, "free_path_nm": {"pure": 500}}, "mean_scattering_rates_of_phonons_at_300_K_per_ns": {"4 THz": {"by_the_defects": 1.7, "by_their_mass_alone": 0.18, "by_their_bonds_alone": 1.5, "in_the_pure_crystal": 4.3}, "6 THz": {"by_the_defects": 12, "by_their_mass_alone": 1.1, "by_their_bonds_alone": 9.8, "in_the_pure_crystal": 8.7}, "8 THz": {"by_the_defects": 64, "by_their_mass_alone": 5.0, "by_their_bonds_alone": 47, "in_the_pure_crystal": 13}, "12 THz": {"by_the_defects": 410, "by_their_mass_alone": 82, "by_their_bonds_alone": 280, "in_the_pure_crystal": 19}, "16 THz": {"by_the_defects": 240, "by_their_mass_alone": 140, "by_their_bonds_alone": 170, "in_the_pure_crystal": 21}, "24 THz": {"by_the_defects": 160, "by_their_mass_alone": 68, "by_their_bonds_alone": 110, "in_the_pure_crystal": 40}}}, "lowest_resonance": {"frequency_THz": 11}, "the_guest's_neighbours": [{"to": "3 C", "stretching_constant_eV_per_Å2": 6.8}, {"to": "1 C", "distance_Å": 2.04, "stretching_constant_eV_per_Å2": 9.0}], "C's_neighbours_in_the_pure_crystal": [{"to": "4 C", "distance_Å": 1.54, "stretching_constant_eV_per_Å2": 13.8}], "principal_stiffnesses_against_moving_that_atom_alone_eV_per_Å2": {"Cl": [34.4, 34.4, 35.8], "C in the pure crystal": [46.2, 46.2, 46.2]}}, "HSE06": {"mean_conductivity_at_300_K_without_free_carriers_W_per_m_K": {"pure": 2510, "1e17 per cm³": 2480, "1e18 per cm³": 2240, "1e19 per cm³": 1360, "1e20 per cm³": 489, "1e21 per cm³": 156}, "defects_per_cm3_that_lower_it_by": {"a tenth": 8.9e+17, "half": 1.2e+19}, "with_1e20_defects_per_cm3": {"fall_at_300_K_percent": 81, "added_thermal_resistivity_at_300_K_m_K_per_kW": 1.6, "conductivity_at_300_K_with_part_of_the_scattering_W_per_m_K": {"the change of mass alone": 909, "the change of the bonds alone": 563}, "other_conductivities_W_per_m_K": {"at 200 K": {"pure": 5440, "with_defects": 875}, "at 400 K": {"pure": 1700, "with_defects": 409}, "at 600 K": {"pure": 1060, "with_defects": 364}, "with boundaries that limit free paths to 20 nm, at 300 K": {"pure": 79.3, "with_defects": 57.6}, "with boundaries that limit free paths to 100 nm, at 300 K": {"pure": 323, "with_defects": 134}, "with boundaries that limit free paths to 1000 nm, at 300 K": {"pure": 1300, "with_defects": 237}}, "below_which_half_of_the_heat_is_carried_by_relaxation_times_at_300_K": {"frequency_THz": {"pure": 14}, "free_path_nm": {"pure": 580}}, "mean_scattering_rates_of_phonons_at_300_K_per_ns": {"4 THz": {"by_the_defects": 1.7, "by_their_mass_alone": 0.17, "by_their_bonds_alone": 1.5, "in_the_pure_crystal": 3.3}, "6 THz": {"by_the_defects": 12, "by_their_mass_alone": 1.1, "by_their_bonds_alone": 10}, "8 THz": {"by_the_defects": 69, "by_their_mass_alone": 4.6, "by_their_bonds_alone": 49, "in_the_pure_crystal": 11}, "12 THz": {"by_the_defects": 410, "by_their_mass_alone": 73, "by_their_bonds_alone": 300, "in_the_pure_crystal": 17}, "16 THz": {"by_the_defects": 240, "by_their_mass_alone": 140, "by_their_bonds_alone": 170, "in_the_pure_crystal": 19}, "24 THz": {"by_the_defects": 160, "by_their_mass_alone": 67, "by_their_bonds_alone": 110, "in_the_pure_crystal": 38}}}, "lowest_resonance": {"frequency_THz": 11}, "the_guest's_neighbours": [{"to": "3 C"}, {"to": "1 C"}], "C's_neighbours_in_the_pure_crystal": [{"to": "4 C", "distance_Å": 1.53, "stretching_constant_eV_per_Å2": 15.6}], "principal_stiffnesses_against_moving_that_atom_alone_eV_per_Å2": {"Cl": [36.3, 38.5, 38.5], "C in the pure crystal": [48.9, 48.9, 48.9]}}, "PBEsol": {"mean_conductivity_at_300_K_without_free_carriers_W_per_m_K": {"pure": 2220, "1e17 per cm³": 2190, "1e18 per cm³": 1980, "1e19 per cm³": 1220, "1e20 per cm³": 429, "1e21 per cm³": 132}, "defects_per_cm3_that_lower_it_by": {"a tenth": 9.2e+17, "half": 1.3e+19}, "with_1e20_defects_per_cm3": {"fall_at_300_K_percent": 81, "added_thermal_resistivity_at_300_K_m_K_per_kW": 1.9, "conductivity_at_300_K_with_part_of_the_scattering_W_per_m_K": {"the change of mass alone": 817, "the change of the bonds alone": 482}, "other_conductivities_W_per_m_K": {"at 200 K": {"pure": 4770, "with_defects": 738}, "at 400 K": {"pure": 1510, "with_defects": 371}, "at 600 K": {"pure": 934, "with_defects": 333}, "with boundaries that limit free paths to 20 nm, at 300 K": {"pure": 79.5, "with_defects": 57.6}, "with boundaries that limit free paths to 100 nm, at 300 K": {"pure": 319, "with_defects": 132}, "with boundaries that limit free paths to 1000 nm, at 300 K": {"pure": 1210, "with_defects": 226}}, "below_which_half_of_the_heat_is_carried_by_relaxation_times_at_300_K": {"frequency_THz": {"pure": 14}, "free_path_nm": {"pure": 490}}, "mean_scattering_rates_of_phonons_at_300_K_per_ns": {"4 THz": {"by_the_defects": 2.4, "by_their_mass_alone": 0.19, "by_their_bonds_alone": 2.2, "in_the_pure_crystal": 4.1}, "6 THz": {"by_the_defects": 18, "by_their_mass_alone": 1.2, "by_their_bonds_alone": 15, "in_the_pure_crystal": 8.2}, "8 THz": {"by_the_defects": 120, "by_their_mass_alone": 5.5, "by_their_bonds_alone": 80, "in_the_pure_crystal": 13}, "12 THz": {"by_the_defects": 380, "by_their_mass_alone": 94, "by_their_bonds_alone": 310, "in_the_pure_crystal": 19}, "16 THz": {"by_the_defects": 220, "by_their_mass_alone": 120, "by_their_bonds_alone": 160, "in_the_pure_crystal": 22}, "24 THz": {"by_the_defects": 130, "by_their_mass_alone": 67, "by_their_bonds_alone": 120, "in_the_pure_crystal": 42}}}, "lowest_resonance": {"frequency_THz": 10}, "the_guest's_neighbours": [{"to": "3 C"}, {"to": "1 C"}], "C's_neighbours_in_the_pure_crystal": [{"to": "4 C", "distance_Å": 1.54, "stretching_constant_eV_per_Å2": 14.2}], "principal_stiffnesses_against_moving_that_atom_alone_eV_per_Å2": {"Cl": [30.9, 30.9, 32.4], "C in the pure crystal": [45.1, 45.1, 45.1]}}}, "structure": {"host": {"cell_in_Å": {"r²SCAN": {"a": 3.561}, "HSE06": {"a": 3.543}, "PBEsol": {"a": 3.555}}, "sites_in_r²SCAN": [["C", "8a", 0.125, 0.125, 0.125]], "origin_choice": 2, "starting_structure": "a measured one from the Crystallography Open Database"}, "the_guest's_place_in_r²SCAN_as_fractions_of_the_cell": [0.071, 0.07, 0.179], "nearby_atoms_in_r²SCAN_in_Å_from_the_guest_with_x_along_a_and_y_in_the_plane_of_a_and_b": [["Cl", 0.0, 0.0, 0.0], ["C", 1.28, -0.83, 0.84], ["C", -0.84, 1.28, 0.84], ["C", -0.84, -0.83, -1.28], ["C", 1.18, 1.18, -1.18], ["C", -1.63, -1.63, -0.23], ["C", -1.63, 0.23, 1.63], ["C", 0.23, -1.63, 1.63], ["C", 0.19, 2.03, 1.62], ["C", 0.19, -1.62, -2.03], ["C", -1.62, 0.19, -2.03], ["C", -1.62, 2.03, -0.19], ["C", 2.03, -1.62, -0.19], ["C", 2.03, 0.19, 1.62], ["C", -0.69, -0.68, 2.49], ["C", -0.69, -2.48, 0.69], ["C", -2.49, -0.68, 0.69]]}, "notes": {"on all the methods": ["These values are for this defect alone, spread at random, with no clusters or precipitates. The higher concentrations may be far more than the crystal can dissolve.", "A charged defect comes with free carriers or with other defects that balance its charge, and their own scattering is left out, as is any heat that carriers conduct. For a shallow dopant, the free carriers can scatter more than the dopant does.", "Spin–orbit coupling is left out.", "In r²SCAN, the added resistivity at 1e20 per cm³ changes by 1.2% without the finest mesh of wavevectors, by relaxation times, and by 4.3% if the second neighbours' own force constants come from the strain alone.", "In the small supercell, one k-point leaves a force of up to 0.44 eV/Å in r²SCAN on the structure that was relaxed with several. So the defect feels its periodic images strongly there, and the other methods' differences from r²SCAN are less sure.", "The pure crystal's own force constants and scattering rates were calculated once beforehand, in 65 core-hours, which the runs below leave out.", "VASP prints its BRMIX warning once in a charged cell's first, rough run, since that starts from neutral atoms' density. That one is harmless."], "on PBEsol": ["Force constants that should be equal differ from their mean by up to 1.91 eV/Å², or 4.2% of a host atom's stiffness, so they are rough."]}, "run_times": ["r²SCAN relaxation in VASP (64 atoms): 211 s on 32 vCPUs (AMD EPYC).", "r²SCAN relaxation in VASP, 2 runs (64 to 216 atoms): 38 to 718 s each on 16 vCPUs (AMD EPYC, Intel Xeon).", "r²SCAN force constants in VASP, 3 runs (64 to 216 atoms): 556 to 2,356 s each on 16 vCPUs (Intel Xeon).", "the change in the force constants, and the supercell's stability, 4 runs: 1 s each on 4 vCPUs (Intel Xeon).", "the T-matrix, and the Boltzmann equation in phono3py, 3 runs: 334 to 409 s each on 16 vCPUs (AMD EPYC, Intel Xeon).", "the scattering's phase shifts, for any resonances, 3 runs: 69 to 109 s each on 16 vCPUs (AMD EPYC).", "HSE06 relaxation in VASP (64 atoms): 201 s on 16 vCPUs (AMD EPYC).", "HSE06 force constants in VASP (64 atoms): 798 s on 16 vCPUs (AMD EPYC).", "PBEsol relaxation in VASP (64 atoms): 50 s on 16 vCPUs (Intel Xeon).", "PBEsol force constants in VASP (64 atoms): 150 s on 16 vCPUs (AMD EPYC)."]}